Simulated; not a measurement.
{"formula": "C18H42O2OsP2", "space_group": "P-1", "property": "band gap under pressure", "method": {"name": "r²SCAN+rVV10, from cells of slightly less and more volume with the shape and atoms relaxed, at 0 K", "program": "dft", "known_error": "In our tests of r²SCAN on nine mostly stiff crystals without moments, the gap's dE/d ln V was on average 1.0 eV from the measured one and its dE/dP 7 meV per GPa, though a soft crystal's error per GPa can be many times that."}, "notes": ["Its molecules, chains or layers are only weakly bound to one another, so the modulus, and any slope per GPa, is rough.", "The slopes leave out spin–orbit coupling, which can change them.", "The remaining notes are on the crystal's structure and ground state.", "In a crystal of molecules, the gap in r²SCAN+rVV10 was typically 35 to 45% narrower than by G₀W₀ in our tests.", "With spin–orbit coupling a gap in r²SCAN+rVV10 is usually too narrow, so it needn't be nearer the real one than the gap without."], "caution": "Some of these results are doubtful; see the notes after them.", "structure": {"cell": {"a": 7.666, "b": 7.69, "c": 9.132, "alpha": 98.45, "beta": 91.36, "gamma": 100.7}, "sites": [["Os", "1a", 0, 0, 0], ["H", "2i", 0.0623, 0.4363, 0.4006], ["H", "2i", 0.0748, 0.7451, 0.4492], ["H", "2i", 0.0965, 0.0155, 0.641], ["H", "2i", 0.1337, 0.5781, 0.1802], ["H", "2i", 0.1219, 0.5758, 0.9292], ["H", "2i", 0.1572, 0.4351, 0.666], ["H", "2i", 0.1734, 0.1655, 0.4485], ["H", "2i", 0.2428, 0.4026, 0.1054], ["H", "2i", 0.267, 0.8995, 0.426], ["H", "2i", 0.2806, 0.1579, 0.2791], ["H", "2i", 0.2846, 0.712, 0.5108], ["H", "2i", 0.319, 0.407, 0.7948], ["H", "2i", 0.3354, 0.5549, 0.2645], ["H", "2i", 0.354, 0.3371, 0.4266], ["H", "2i", 0.3374, 0.8421, 0.0477], ["H", "2i", 0.374, 0.5678, 0.6754], ["H", "2i", 0.3602, 0.1083, 0.8231], ["H", "2i", 0.4106, 0.1371, 0.6386], ["H", "2i", 0.435, 0.6496, 0.0117], ["H", "2i", 0.4693, 0.956, 0.7131], ["H", "2i", 0.4798, 0.8178, 0.8992], ["C", "2i", 0.1128, 0.3558, 0.3079], ["C", "2i", 0.1882, 0.9235, 0.6524], ["C", "2i", 0.2105, 0.4803, 0.2081], ["C", "2i", 0.216, 0.6465, 0.8592], ["C", "2i", 0.2034, 0.8129, 0.5019], ["C", "2i", 0.2369, 0.2471, 0.3694], ["C", "2i", 0.2687, 0.5069, 0.7409], ["C", "2i", 0.3675, 0.038, 0.7113], ["C", "2i", 0.3762, 0.7463, 0.9601], ["P", "2i", 0.0803, 0.798, 0.7945], ["O", "2i", 0.0063, 0.1658, 0.8879]], "relaxed_in": "r²SCAN+rVV10", "starting_structure": "a measured one from the Crystallography Open Database"}, "values": {"gap_slope_with_pressure_meV_per_GPa": -15.6, "gap_slope_with_log_volume_eV": 0.18, "least_direct_gap_slope_with_log_volume_eV": 0.17, "hydrostatic_bulk_modulus_GPa": 11.5}, "ground_state": {"method": "r²SCAN+rVV10", "program": "dft", "energy_above_hull_meV_per_atom": 116, "band_gap_eV": 2.44, "band_gap_with_spin_orbit_eV": 2.28, "magnetic_order": "none"}, "notes_on_the_results": {"notes": ["With 2% less and more volume (steps of 0.02 in ln V), and the shape and atoms relaxed, the pressure changes by +0.25 and −0.21 GPa, which is a bulk modulus of 11.5 GPa. Each 1% of volume changes a by 0.47%, b by 0.23% and c by 0.29%, and the angles too.", "The r²SCAN+rVV10 gap changes by −4 meV when squeezed and by +3 meV when stretched, so dE/d ln V is 0.18 eV and dE/dP is −15.6 meV per GPa.", "The least direct gap changes by −3 meV when squeezed and by +3 meV when stretched, so its dE/d ln V is 0.17 eV and its dE/dP is −14.5 meV per GPa.", "A slope of under 1 eV in the volume is within the method's error, so even its sign is unsure."]}, "run_times": {"this_property": ["r²SCAN+rVV10 relaxation in a fixed cell, 11 runs (65 atoms, 80 k-points): from 37 s (1 step) to 83 s (6 steps) on 16 vCPUs (Intel Xeon), summing to 11 min.", "r²SCAN+rVV10 single point with band energies, 3 runs (65 atoms, 3×3×3 k-mesh, bands at 40 k-points): 11 to 21 s each on 16 vCPUs (Intel Xeon), summing to 51 s.", "Together these used 3.1 vCPU-hours."]}}